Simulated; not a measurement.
{"formula": "Y5S4", "space_group": "R-3m", "property": "band gap", "method": {"name": "HSE06, without phonons or spin–orbit coupling", "program": "dft", "known_error": "In our tests HSE06 left no gap in two magnets that are measured to have one of about 1 eV or more."}, "notes": ["The calculation keeps the crystal's symmetry, so it could miss a gap that needs orbitals or charges to order, or atoms to pair."], "caution": "The crystal's structure or ground state is in some doubt; see the notes after the results.", "values": {"band_gap_eV": 0.0, "sizes_of_the_largest_moments_within_atomic_spheres_μB": {"Y": 0.12}}, "structure": {"cell": {"a": 3.855, "c": 47.854}, "sites": [["Y", "3a", 0, 0, 0], ["Y", "6c", 0, 0, 0.1971], ["Y", "6c", 0, 0, 0.4019], ["S", "6c", 0, 0, 0.1018], ["S", "6c", 0, 0, 0.2993]], "relaxed_in": "r²SCAN", "starting_structure": "a calculated one, made by putting other elements into a structure from the Materials Project or the Crystallography Open Database and relaxing it with the learned potential PET-OMat"}, "ground_state": {"method": "r²SCAN", "program": "dft", "energy_above_hull_meV_per_atom": 24, "band_gap_eV": 0.0, "magnetic_order": "ferromagnetic", "kind_of_order_is_decided_in_this_method": false}, "notes_on_the_results": {"notes": ["Neither spin has a gap at the Fermi level in HSE06.", "The remaining notes are on the crystal's structure and ground state.", "The magnetic order is undecided, since a rougher run with opposed spins, which are slight within the atomic spheres, ended near or below parallel spins and wasn't followed up. DFT often gives a metal weak moments that the real one lacks, so this one's may not be real."]}, "run_times": {"this_property": ["HSE06 single point with band energies (9 atoms, 100 k-points, bands at 8 k-points, spin-polarised): 75 s on 16 vCPUs (AMD EPYC)."]}}